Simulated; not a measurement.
{"material": "amorphous Hf₀.₈Si₀.₂O₂ on 4H-SiC", "family": "amorphous insulators on GaN and silicon carbide", "design": {"channel": "4H-SiC", "host": "Hf", "guest": "Si", "share": 0.2, "nitrogen": 0}, "what": "band alignment of amorphous Hf₀.₈Si₀.₂O₂ on 4H-SiC(0001)", "method": "The line-up is the mean of 10 stacks in r²SCAN, and the insulator's edges are the median of 6 vibrating cells in dielectric-dependent PBE0. All were quenched with the learned potential PET-MAD. The channel's edges are HSE06's, with spin–orbit coupling. The code is our DFT code, but for the channel's lattice and spin–orbit shift and the permittivity, which are VASP's. The interfaces are abrupt, with no interlayer. A stack has a gap if r²SCAN gives it over 0.3 eV at its one k-point. The others are averaged in, and the barriers are unsound if they are the majority. The optical permittivity is from r²SCAN in VASP.", "check_against_measurements": {"summary": "Barriers for holes were compared with 18 photoemission values from three groups, mostly of simple oxides on GaN. A change of insulator within one group's values was 0.63 eV off, against 1.03 eV for predicting no change, but among the metal oxides alone it was hardly better than predicting no change. Barriers for electrons failed the same check (1.6 eV off, no better than no change), and oxynitrides, the interface's own dipole and the other properties are unchecked.", "properties": {"barrier for holes": {"bar": "missed, with an error in a change of 0.63 eV, where 0.5 was allowed and predicting no change gives 1.03", "least_change_taken_as_resolved": "0.65 eV"}}, "failed": {"barrier for electrons": "an error in a change of 1.63 eV, against a bar of 0.50 and 1.60 for predicting no change"}}, "known_limit": "Against 12 measured cases on GaN and SiC, ten of this method's conduction edges were within about 0.8 eV, as often high as low. MgO's was about 3 eV too low, and that of an oxide of Al and Ti 1.5 eV too high. So a change in the barrier for electrons between insulators was no better than predicting none.", "caveats": ["By our own rule, a cell is partly crystallised if its cations' strongest Bragg peak is over half a perfect crystal's. Glassy ones have 0.15 to 0.4 of it, and some lie between.", "The hybrid's gaps of these glasses can miss those of real films by about 2 eV either way. Silica's is 9.9 eV against a measured 8.9 (Afanas'ev and Stesmans, 2000), and MgO's barriers on GaN are 2.3 eV for holes and 0.1 for electrons, against a measured 1.2 and 2.8 (Supardan and colleagues, 2019)."], "against_photoemission": "This very pair wasn't compared. In the check's HfO₂ on 4H-SiC, the insulator's conduction edge over the channel's valence edge is 0.23 eV above one group's measured value, and the barrier for holes is 0.57 eV above one group's measured value. This design may miss by another amount.", "percent_of_stacks_with_a_gap": 100.0, "channel_gap_ev": 3.137, "values": {"electron_barrier_ev": 1.254, "hole_barrier_ev": 2.206, "insulator_gap_ev": 6.597, "density_g_cm3": 7.285, "optical_permittivity": 3.51}, "standard_errors_of_sampling": {"electron_barrier_ev": 0.129, "hole_barrier_ev": 0.127, "insulator_gap_ev": 0.103, "density_g_cm3": 0.145, "optical_permittivity": 0.075}, "partly_crystallised_but_counted_with_the_rest": {"stacks": "0 of 10", "cells_of_the_glass": "0 of 6"}, "definitions": "The barrier for holes is the channel's valence edge less the insulator's, and that for electrons is the insulator's conduction edge less the channel's. By our own rule, the glass's valence edge passes over one filled level for every 20 anions, which in oxides usually puts it 0.2 to 0.7 eV under the highest, and with nitrogen can put it further. Its conduction edge passes over up to as many empty levels that are spread over fewer than ten atoms.", "run_times": ["r²SCAN and HSE06 on the channel's crystal in our DFT code (8 atoms): 8 s on 16 vCPUs (Intel Xeon).", "melt, quench and vibrations of the glass with PET-MAD, 6 runs (105 atoms): 2,193 to 2,435 s each on 4 vCPUs (AMD EPYC).", "r²SCAN relaxation of the glass in our DFT code, 6 runs (105 atoms): 224 to 977 s each on 16 vCPUs (AMD EPYC, Intel Xeon).", "levels of the glass in our DFT code, once with HSE06 and twice with dielectric-dependent PBE0, 6 runs (105 atoms): 405 to 776 s each on 16 vCPUs (AMD EPYC, Intel Xeon).", "melt and quench of the insulator on the channel with PET-MAD, 10 runs (270 atoms): 1,029 to 2,276 s each on 16 vCPUs (AMD EPYC).", "r²SCAN relaxation of the stack in our DFT code, 10 runs (366 atoms): 193 to 1,001 s each on 16 vCPUs (AMD EPYC, Intel Xeon)."]}